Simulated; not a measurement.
{"formula": "Cd3ZnO4", "space_group": "P-43m", "property": "band gap under pressure", "method": {"name": "r²SCAN, from cells of slightly less and more volume with the shape and atoms relaxed, at 0 K", "program": "dft", "known_error": "In our tests of r²SCAN on nine mostly stiff crystals without moments, the gap's dE/d ln V was on average 1.0 eV from the measured one and its dE/dP 7 meV per GPa, though a soft crystal's error per GPa can be many times that."}, "notes": ["The remaining notes are on the crystal's structure and ground state.", "The gap of an oxide of Zn, Cd, In or tetravalent Sn in r²SCAN is often half the real one."], "caution": "Some of these results are doubtful; see the notes after them.", "values": {"gap_slope_with_pressure_meV_per_GPa": -0.4, "gap_slope_with_log_volume_eV": 0.05, "least_direct_gap_slope_with_log_volume_eV": 0.05, "hydrostatic_bulk_modulus_GPa": 117}, "structure": {"cell": {"a": 4.935}, "sites": [["Cd", "3c", 0, 0.5, 0.5], ["Zn", "1a", 0, 0, 0], ["O", "4e", 0.2317, 0.2317, 0.2317]], "relaxed_in": "r²SCAN", "starting_structure": "a calculated one from the Alexandria database"}, "ground_state": {"method": "r²SCAN", "program": "dft", "energy_above_hull_meV_per_atom": 85, "band_gap_eV": 0.2, "magnetic_order": "none"}, "notes_on_the_results": {"notes": ["With 1% less and more volume (steps of 0.01 in ln V), and the shape and atoms relaxed, the pressure changes by +1.20 and −1.15 GPa, which is a bulk modulus of 117 GPa.", "The r²SCAN gap changes by −1 meV when squeezed and by 0 meV when stretched, so dE/d ln V is 0.05 eV and dE/dP is −0.4 meV per GPa.", "The gap stays direct, so the least direct gap has nearly the same slope.", "A slope of under 1 eV in the volume is within the method's error, so even its sign is unsure.", "The remaining notes are on the crystal's structure and ground state.", "Another structure of this formula, one from Alexandria in space group Pmn2_1, lies 22 meV per atom below the crystal."]}, "run_times": {"this_property": ["r²SCAN relaxation in a fixed cell, 3 runs (8 atoms, 500 k-points): from 12 s (1 step) to 13 s (2 steps) on 4 vCPUs (AMD EPYC), summing to 38 s.", "r²SCAN single point with band energies, 2 runs (8 atoms, 256 k-points, bands at 72 k-points): 12 to 17 s each on 4 vCPUs (AMD EPYC).", "Together these used 4.5 vCPU-minutes."]}}